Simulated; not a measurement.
{"formula": "Nb2RuPtSn2", "space_group": "I-42d", "property": "electric field gradients and quadrupole couplings", "method": {"name": "r²SCAN", "program": "dft", "known_error": "In our tests on 74 crystals, 83 quadrupole couplings of various elements lay typically 10% from the measured ones, and within 25% four times in five, though small ones can be far off."}, "notes": ["The gradients are for atoms at rest. Vzz is the tensor's principal value of largest size. A coupling is the size of eQVzz/h, for the isotope's tabulated quadrupole moment Q (Stone, IAEA, INDC(NDS)-0833, 2021).", "Spin–orbit coupling is left out, which can move the gradients at and beside Pt and Sn. In our tests it moved some heavy elements' by next to nothing, and Bi's in Bi₂Se₃ by over half.", "The remaining notes are on the crystal's structure and ground state.", "In an intermetallic compound, boride, carbide or silicide of a transition metal, the gap in r²SCAN can be too wide as well as too narrow."], "values": {"sites": {"Nb": {"Vzz_1e21_V_per_m2": -1.94, "asymmetry": 0.8, "Vzz_axis": "at 34° to its shortest bond (to Ru)", "isotope": "93Nb", "quadrupole_coupling_size_MHz": 15.0, "highest_NQR_line_MHz": 2.37}, "Ru": {"Vzz_1e21_V_per_m2": 1.1, "asymmetry": 0.0, "isotope": "101Ru", "quadrupole_coupling_size_MHz": 12.2, "highest_NQR_line_MHz": 3.67}, "Pt": {"Vzz_1e21_V_per_m2": null}, "Sn": {"Vzz_1e21_V_per_m2": -5.07, "asymmetry": 0.8}}}, "structure": {"cell": {"a": 6.215, "c": 12.394}, "sites": [["Nb", "8d", 0.241, 0.25, 0.125], ["Ru", "4a", 0, 0, 0], ["Pt", "4b", 0, 0, 0.5], ["Sn", "8d", 0.7531, 0.25, 0.125]], "relaxed_in": "r²SCAN", "starting_structure": "a calculated one from the Open Quantum Materials Database"}, "ground_state": {"method": "r²SCAN", "program": "dft", "energy_above_hull_meV_per_atom": 0, "magnetic_order": "none"}, "notes_on_the_results": {"notes": ["In 10²¹ V/m², Vzz comes out as −2.0 (asymmetry 0.00) at Pt. That isn't given as a value, since it's what is left of large parts that cancel, on which our codes have disagreed.", "By Löwdin's projections, Nb's d orbitals hold 4.14 electrons, and dxy + dx²−y² − (dxz + dyz)/2 − dz² is −0.13, with z along the axis of Vzz. These counts move charge from anions to cations, so they compare only between sites with like neighbours, and to about 0.03 electron. A positive imbalance makes Vzz more positive, but uneven p orbitals, which aren't counted, often outweigh it."]}, "run_times": {"this_property": ["r²SCAN single point with electric field gradients (12 atoms, 144 k-points): 17 s on 4 vCPUs (AMD EPYC).", "r²SCAN single point (12 atoms, 144 k-points): 24 s on 4 vCPUs (AMD EPYC).", "Together these used 2.7 vCPU-minutes."]}}